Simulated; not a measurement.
{"formula": "Ga4Cr2O9", "space_group": "P-3c1", "property": "refractive index and optical absorption", "method": {"name": "r²SCAN+U by independent particles, moved to HSE06's gap, without excitons, local fields, phonons or spin–orbit coupling", "program": "dft", "known_error": "We have no test on magnets, and in our tests on 54 other crystals with direct gaps over 1.2 eV, it missed the refractive index measured below the gap by 3% on average."}, "notes": ["In a magnet one shift for all transitions is crude, and those within an ion's own shell, which colour many such crystals, are missing.", "The onsets share the error of HSE06's gap. In our tests on 44 magnetic insulators of 3d metals, HSE06 missed the measured gap, mostly an edge of absorption, by 0.7 eV on average, and was usually too wide.", "The remaining notes are on the crystal's structure and ground state.", "In our tests on oxides, the gap in r²SCAN with a U missed measured ones by 0.5 eV on average, and was about as often too wide as too narrow.", "r²SCAN+U can choose the wrong magnetic order, or give one to a crystal that really has none."], "caution": "Some of these results are doubtful; see the notes after them.", "values": {"refractive_index_at_long_wavelengths": 2.01, "electronic_permittivity": 4.05, "refractive_index_at_589_nm": 2.05, "refractive_index_at_589_nm_by_polarisation": {"across c": 2.05, "along c": 2.04}, "birefringence_at_long_wavelengths": 0.019, "birefringence_at_589_nm": 0.02, "abbe_number": 39, "onset_of_direct_absorption_at_1_per_μm_eV": 5.05, "onset_above_band_gap_eV": 0.14, "onset_of_direct_absorption_at_10_per_μm_eV": 5.24, "direct_absorption_at_589_nm_per_μm": 0, "efficiency_of_an_ideal_solar_cell_0.5_μm_thick_by_direct_absorption_percent": 0.0}, "structure": {"cell": {"a": 4.99, "c": 13.472}, "sites": [["Ga", "4d", "1/3", "2/3", 0.0229], ["Ga", "4d", "1/3", "2/3", 0.3151], ["Cr", "4c", 0, 0, 0.1506], ["O", "6f", 0.3066, 0, 0.25], ["O", "12g", 0.03, 0.3633, 0.9168]], "relaxed_in": "r²SCAN+U (U = 1 eV on Cr)", "starting_structure": "a calculated one from the Alexandria database"}, "ground_state": {"method": "r²SCAN+U", "program": "dft", "energy_above_hull_meV_per_atom": 23, "magnetic_order": "antiferromagnetic"}, "notes_on_the_results": {"notes": ["Every transition is moved up by 1.44 eV, which makes the least direct gap 5.05 eV, as in HSE06. The band gap in HSE06 is 4.91 eV, and without phonons nothing is absorbed between the two.", "The transition across r²SCAN+U's least direct gap is weak: its Kane energy 2|p|²/m is 0.05 eV, as a mean over polarisations (0.04 across c and 0.09 along c). That is summed over the 2 transitions within about 0.03 eV of the lowest. The first transition at that point whose mean Kane energy is 1 eV or more lies 1.91 eV higher.", "The polarisations' onsets lie close together: their spread, from where one reaches 1 per μm to where all do, is 0.07 eV.", "Up to 12 eV, the mean ε₂, smoothed by 0.1 eV, has peaks of 1.2 at 5.4 eV and 5.6 at 8.1 eV.", "The order of its spins splits polarisations that the given structure makes alike, so the spread of the onsets is unsure, and the birefringence may owe something to that order."]}, "run_times": {"this_property": ["HSE06 single point with band energies (60 atoms, 12 k-points, bands at 11 k-points, spin-polarised): 3.5 min on 32 vCPUs (AMD EPYC).", "r²SCAN+U single point with independent-particle optics (60 atoms, 72 k-points, 451 bands, k·p interpolation between the k-points, spin-polarised): 4.3 min on 16 vCPUs (AMD EPYC).", "r²SCAN+U single point with independent-particle optics (60 atoms, 72 k-points, 1 k-point for the optics, 130 empty bands, spin-polarised): 76 s on 16 vCPUs (AMD EPYC).", "Together these used 3.3 vCPU-hours."]}}